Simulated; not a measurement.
{"formula": "TiNb2Pd8", "space_group": "C2/m", "property": "plasma frequency and Fermi velocity", "method": {"name": "r²SCAN", "program": "The DFT code and BoltzTraP2 26.3.1", "known_error": "In our tests on 28 metals, its plasma frequencies missed the measured ones by 13% in the median and were mostly too high, most of all in the magnets Fe and FeSn, at 1.7 and 2.6 times the measured."}, "notes": ["BoltzTraP2 interpolated the bands from 2620 irreducible k-points. The sums over the Fermi surface are at 300 K, without spin–orbit coupling. The plasma frequency is Drude's, unscreened. All electrons are taken to have one mean free path λ, which isn't calculated. Correlations that make electrons heavier are left out."], "values": {"plasma_frequency_eV": 2.73, "rms_fermi_velocity_1e5_m_per_s": 2.78, "resistivity_times_mean_free_path_1e-16_ohm_m2": 20.7, "lowest_plasma_frequency_eV": 2.31, "highest_plasma_frequency_eV": 3.04, "resistivity_times_mean_free_path_along_best_axis_1e-16_ohm_m2": 18.0, "resistivity_times_mean_free_path_along_worst_axis_1e-16_ohm_m2": 28.2}, "structure": {"cell": {"a": 14.065, "b": 3.962, "c": 6.41, "beta": 108.42}, "sites": [["Ti", "2a", 0, 0, 0], ["Nb", "4i", 0.2809, 0, 0.3436], ["Pd", "4i", 0.0992, 0, 0.4467], ["Pd", "4i", 0.179, 0, 0.9109], ["Pd", "4i", 0.3583, 0, 0.8109], ["Pd", "4i", 0.4587, 0, 0.266]], "relaxed_in": "r²SCAN", "starting_structure": "a calculated one from the Alexandria database"}, "ground_state": {"method": "r²SCAN", "program": "dft", "energy_above_hull_meV_per_atom": 83, "magnetic_order": "none"}, "notes_on_the_results": {"notes": ["The plasma frequency is 3.04 eV at 6° from the normal to the bc plane, 2.78 along b and 2.31 at 6° from c, with a root mean square of 2.73. On their own k-mesh, these sums have 0.57 states per eV and atom at the Fermi level.", "The resistivity times λ is 18.0 × 10⁻¹⁶ Ω m² at 5° from the normal to the bc plane, 18.6 along b and 28.2 at 5° from c, with a harmonic mean of 20.7."]}, "run_times": {"this_property": ["r²SCAN single point with band energies, 9 runs (11 atoms, 288 k-points): from 13 s (bands at 121 k-points) to 54 s (bands at 874 k-points) on 16 vCPUs (Intel Xeon), summing to 4.7 min.", "BoltzTraP2, band interpolation and Boltzmann transport, 4 runs (11 atoms, 6 bands): from 3 s (121 irreducible k-points) to 35 s (2,620 irreducible k-points) on 4 vCPUs (AMD EPYC), summing to 46 s.", "Together these used 78 vCPU-minutes."]}}